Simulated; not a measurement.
{"formula": "Ba2BiSbO6", "space_group": "C2/m", "property": "orbital make-up of the electronic states", "method": {"name": "r²SCAN, with Löwdin's projections of the states", "program": "our DFT code", "known_error": "In our tests on 61 crystals, our DFT code and VASP agreed within 0.05 eV on a centre and 1 point on a share nine times in ten, but another choice of orbitals often changes a share by 10 to 60% of itself, and typically moves a centre by 0.1 eV, or by 0.3 for an early metal's d and 0.7 for a metal's p."}, "notes": ["Our DFT code projects the states on free atoms' orbitals, made orthogonal by Löwdin's method, and our own script averages over energy, so counts and shares are approximate.", "A shell's centre is the mean energy of the middle 80% of its filled states, over all its element's atoms, and its marks are the means around their 10% and 90% points. Its count includes its share of the bonds, so a formally empty shell has one too.", "What a shell has below the lowest energy that is counted, as in the 2s bands of N, O and F, is left out, so its count can be short.", "Energies are from the valence-band top, and states are counted down to −12 eV, or −17 for Ba 5p, Bi 6s and Sb 5s. A shell may have gaps between its marks, so its centre is a mean and needn't be a level. Weight in a distant band can pull a mark far out, and the centre too.", "The shares of the highest filled and the lowest empty state are means over any states that are degenerate with them. Those within 0.3 eV can differ, since a flatter band nearby can outweigh that state.", "The rest of the states lies in shells that aren't named, such as most elements' outer s, or in no orbital, as between the atoms. Most metals' empty p shells aren't projected on, so their neighbours' counts and shares take in part of that weight.", "The empty d shell of Ba is projected on for the shares, and not for the counts.", "The d shell of Ba is wide enough to take in part of the neighbours' states, so its weight in the filled states can be too high.", "These states are calculated without spin–orbit coupling, which would split Ba 5p, Bi 6p and Sb 5p.", "The remaining notes are on the crystal's structure and ground state.", "With spin–orbit coupling a gap in r²SCAN is usually too narrow, so it needn't be nearer the real one than the gap without."], "structure": {"cell": {"a": 10.466, "b": 6.041, "c": 6.094, "beta": 125.32}, "sites": [["Ba", "4i", 0.2489, 0, 0.7459], ["Bi", "2a", 0, 0, 0], ["Sb", "2d", 0, 0.5, 0.5], ["O", "4i", 0.2692, 0, 0.2142], ["O", "8j", 0.0293, 0.2667, 0.2998]], "relaxed_in": "r²SCAN", "starting_structure": "a measured one from the Crystallography Open Database"}, "values": {"filled_shells": {"Ba 5p": {"electrons_per_atom": 5.9, "centre_eV": -11.71, "lower_mark_eV": -11.9, "upper_mark_eV": -11.1}, "Bi 6s": {"electrons_per_atom": 1.7, "centre_eV": -8.17, "lower_mark_eV": -10.9, "upper_mark_eV": -0.6}, "Bi 6p": {"electrons_per_atom": 1.3, "centre_eV": -4.72, "lower_mark_eV": -7.8, "upper_mark_eV": -2.7}, "Sb 5s": {"electrons_per_atom": 0.7, "centre_eV": -8.35, "lower_mark_eV": -10.7, "upper_mark_eV": -5.3}, "Sb 5p": {"electrons_per_atom": 1.1, "centre_eV": -5.03, "lower_mark_eV": -7.1, "upper_mark_eV": -2.9}, "O 2p": {"electrons_per_atom": 5.2, "centre_eV": -2.74, "lower_mark_eV": -6.0, "upper_mark_eV": -1.4}}, "shares_within_0.3_eV_of_the_valence_band_top_percent": {"O 2p": 73, "Bi 6s": 21, "Sb 5p": 1, "the rest": 4}, "shares_within_0.3_eV_of_the_conduction_band_bottom_percent": {"Bi 6p": 39, "Sb 5s": 23, "O 2p": 18, "Ba 5d": 2, "Sb 5p": 1, "the rest": 17}, "shares_of_the_highest_filled_state_percent": {"O 2p": 74, "Bi 6s": 22, "Sb 5s": 1, "the rest": 3}, "shares_of_the_lowest_empty_state_percent": {"Bi 6p": 40, "Sb 5s": 25, "O 2p": 16, "Ba 5d": 1, "the rest": 17}}, "ground_state": {"method": "r²SCAN", "program": "our DFT code", "energy_above_hull_meV_per_atom": 0, "magnetic_order": "none"}, "notes_on_the_results": {"notes": ["The highest energy at which Ba 5p holds most of the states is −11.53 eV, with no empty range between that and the next filled states.", "The remaining notes are on the crystal's structure and ground state.", "Without spin–orbit coupling, a wide gap in r²SCAN of an oxide of Bi is typically within about 10% of the measured edge of absorption."]}, "run_times": {"this_property": ["Our DFT code, r²SCAN single point with density of states, 2 runs (10 atoms, 5×5×5 k-mesh, 11×11×11 k-mesh for the density of states): 13 s each on 16 vCPUs (AMD EPYC).", "Of these, the runs added for the analysis of the shells used 3.5 vCPU-minutes.", "Of these, the runs added for the analysis of the band edges used 3.5 vCPU-minutes."]}}